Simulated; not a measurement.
{"formula": "Li4RhIrGa2", "space_group": "P-4m2", "property": "Bader charges", "method": {"name": "r²SCAN, with Bader's analysis of the density", "program": "our DFT code", "known_error": "In our tests on over 100 crystals, our DFT code's and VASP's mean charges of an element differed by 0.01 e in the median, and by about 0.3 e at most, in perchlorates, where our DFT code's match a calculation with all the electrons."}, "notes": ["A Bader charge is not an oxidation state: in a salt it's usually smaller, and in an alloy it also counts how the atoms share the space.", "Our own script averages the atoms' charges, and gives any maximum of the density on a bond between two like atoms of a non-metal or metalloid to those atoms.", "Electrons between the atoms, as in an electride, count as an atom's unless the density has a maximum there.", "The values leave out spin–orbit coupling."], "values": {"mean_charges_e": {"Li": 0.84, "Rh": -1.42, "Ir": -1.82, "Ga": -0.06}, "mean_basin_volumes_Å3": {"Li": 3.2, "Rh": 26.7, "Ir": 29.7, "Ga": 17.8}}, "structure": {"cell": {"a": 4.199, "c": 5.943}, "sites": [["Li", "1a", 0, 0, 0], ["Li", "1c", 0.5, 0.5, 0.5], ["Li", "2g", 0, 0.5, 0.2483], ["Rh", "1b", 0.5, 0.5, 0], ["Ir", "1d", 0, 0, 0.5], ["Ga", "2g", 0, 0.5, 0.7474]], "relaxed_in": "r²SCAN", "starting_structure": "a calculated one from the Open Quantum Materials Database"}, "ground_state": {"method": "r²SCAN", "program": "our DFT code", "energy_above_hull_meV_per_atom": 0, "magnetic_order": "none"}, "run_times": {"this_property": ["Our DFT code, r²SCAN single point with Bader charges (8 atoms, 810 k-points): 15 s on 4 vCPUs (Intel Xeon)."]}}